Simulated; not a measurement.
{"property": "capture of carriers at a defect's level", "host": "bixbyite In₂O₃", "formula": "In2O3", "space_group": "Ia-3", "defect": "Zn on a site of In next to Zr on a site of In", "symbol": "Zn_In–Zr_In", "level": "(+2/+1)", "lies_on": "site 2 of In's 2 kinds (6 O at a mean 2.19 Å in the crystal) and site 2 of In's 2 kinds (6 O at a mean 2.19 Å in the crystal)", "series": ["Capture at the levels of Zn_In–Zr_In in bixbyite In₂O₃", "Capture at the (+2/+1) level of Zn_In in bixbyite In₂O₃, alone and with a neighbouring defect", "Capture at the (+2/+1) level of Zr_In in bixbyite In₂O₃, alone and with a neighbouring defect"], "method": "Every value is calculated by DFT, and not measured, in our plane-wave PAW DFT code. Each is under its method's name: the screened hybrid HSE06; DD-r²SCAN, which is r²SCAN with a share of 1/ε∞ = 0.232 of unscreened exact exchange; the middle-range hybrid HISS; or plain r²SCAN, whose gap is too narrow. The cell has 160 sites, on r²SCAN's lattice, with one mean-value k-point and smooth cutoffs centred on 510 eV (HSE06 and HISS) and 540 eV (DD-r²SCAN and r²SCAN). Each charge's start came from a search of many sites, shapes and spins in r²SCAN and HSE06, on an earlier build. HSE06 relaxed those starts. To find two states that a downhill path joins, one charge's structure is then given the other charge and relaxed. Each method relaxed both states at those spins, and followed each along the line through the minima, with closed shells kept unpolarised. Lower electronic states were searched for at both minima's structures, and not at the other points. The points take a looser SCF tolerance than the default, which moved a test's energy by under 0.2 meV. Where the carrier leaves its orbital on the defect, the difference of the two curves is extended as a straight line. Levels have Kumagai and Oba's correction (Phys. Rev. B 89, 195205), and count from that method's own band edges. The ions beyond the cell are added, as a second vibration that a point charge displaces, to the relaxation energies, Huang–Rhys factors, light, barriers and cross-sections. Cross-sections follow Alkauskas, Yan and Van de Walle (Phys. Rev. B 90, 075202), on each method's anharmonic curves. All take HSE06's electron–phonon coupling with the bands within 26 meV of the edge, uncorrected for the cell's charge, and a point charge's Sommerfeld factor at HSE06's harmonic mean mass. That analysis is by our own code. There is no spin–orbit coupling, dispersion term, vibrational entropy or narrowing of the gap by vibrations.", "lab_check": {"result": "This kind missed most of the marks that were set before it was compared with measurements. Only its levels passed. The figures are HSE06's, mostly for Si, Ge and GaN, and no gate oxide or silicon nitride was checked.", "levels": "Passed in HSE06 and DD-r²SCAN, and missed in the other two. 55 of 57 were found, and missed by 0.13 eV on average (10% of the gap), and by up to 0.67. DD-r²SCAN's missed by 0.13, HISS's by 0.18 and r²SCAN's by 0.28. Differences within a host missed by 0.14 eV, which is 90% of their mean size, though those over 0.2 eV had the right sign in 93% of pairs. The only three in oxides (Ga₂O₃ and ZnO) were all about 0.4 eV too shallow (34 to 71% of their depth). HSE06's gaps of GaN and AlN are 8% too narrow, and the other hybrids' 5 to 16% too wide. Oxides' gaps may be further off.", "relaxation_energies": "Missed. 20 were too large by 0.17 eV on average (53% of the measured mean), as an offset and not a factor, and the other hybrids' were larger still. In GaN about 0.07 eV of that comes from how the measured ones are defined. Changes within a host were good to 28%, and those over 0.1 eV had the right sign in 96% of pairs. Ten phonon energies were 37% too low, largely as they leave out the ions beyond the cell.", "light": "Missed. All 16 energies were too low, by 0.45 eV on average (17%; DD-r²SCAN's missed by 12% and HISS's by 11%) and by up to 1.3 in ZnO, though changes over 0.2 eV within a host all had the right sign. Ten widths in GaN were within 11% on average, but their order was unreliable.", "cross_sections": "Missed badly. 30 of 44 got a value. The 16 that release under three times their relaxation energy were off by a median factor of 10, and by up to 10⁵. The other 14 were off by a median factor of about 6,000, and by up to 10¹⁰ or more, nearly all too low, as were all 7 at attractive centres.", "barriers": "Missed. The cross-sections' own had a value for only 11, which missed by 0.02 eV on average, or as much as their size. Of the 16 classical barriers on the curves, 8 were under 0.1 eV, and the rest were 0.12 to 2.3 eV. So a high barrier or a small cross-section here doesn't show that the real capture is slow."}, "known_error": "A random sample, of 69 levels of 25 defects, was repeated in HSE06 in a cell about twice as large, at one k-point. In gaps over 2 eV the levels moved by 0.3% of the gap on average, the relaxation energies by 1.5% of their mean and the barriers by 5% of theirs. In narrower gaps those were 1.3%, 7% and 27%, the last mostly in a few cases. Cross-sections typically moved under twofold, but at worst by over 10⁵ (in Ge). By the later, fuller set of those repeats, about one in nine distances between the minima, and one in seven Huang–Rhys factors, moved by 10% or more. Searching 26 crossings in all coordinates changed their barriers by about 20% of their mean, and lowered 5 by over 0.1 eV. In a small cell, VASP's HSE06 repeated 172 sums of the two relaxation energies to 0.3% of their mean in the wider gaps, and to 0.5% in the narrower. In one more it ended in another electronic state, and was 55% higher. A barrier that rests on an extended curve is rough. Searching 61 defects again, with three times the random moves, found a lower state at 7 of their 183 stable charges (4%).", "definitions": "Q is the mass-weighted distance along the straight line from the higher charge's minimum (x = 0) to the lower's (x = 1). A charge's relaxation energy is its energy at the other's structure above its own minimum. Its phonon energy is from the cell's curvature along Q about that minimum, and its Huang–Rhys factor counts the phonons in its relaxation. A barrier on the curves is the least classical energy at which the two states meet, with the carrier at its band's edge. Tunnelling or a crossing off the line can make a real activation energy far lower, and a repulsive centre's field adds to it. Marcus's is (released − λ)²/4λ, for the mean relaxation energy λ, where the two are within twofold. A capture is inverted if it releases more than the final charge's relaxation energy. Light's energies are vertical ones, between the level and that band's edge. They're given where they lie in the gap and both charges keep the carrier on the defect, and don't show that it glows. A width is at half height, for a Gaussian. It takes one vibration along the line for all those in the cell, and so is narrower than they would give wherever soft and stiff ones both take part. A cross-section is for direct capture by many phonons alone, into one final structure, and is the coefficient over √(3kT/m), with the density-of-states mass. It leaves out capture through excited or hydrogen-like states, other vibrations, Auger capture and light, so a real one can be far larger. The carrier is taken to be in its band, though many oxides trap holes by themselves. A host's atom between the sites, with an empty site beside it, has sometimes just swung aside by about 1 Å, with its bonds whole. A small v is a vacancy.", "notes_with_values_in_HSE06_unless_they_name_another_method": ["In this host HSE06 traps a hole with no defect, about 0.12 eV from its band's edge. So a defect binds one only by as much as its level is deeper than that.", "Some of these results are doubtful; see the notes after them."], "band_gap_eV": {"HSE06": 2.6, "DD-r²SCAN": 3.52, "HISS": 3.55, "r²SCAN": 1.67}, "level_above_valence_band_eV": {"HSE06": 0.18, "DD-r²SCAN": 0.71, "HISS": 0.67, "r²SCAN": -0.22}, "distance_between_the_minima_u½Å": {"HSE06": 3.14, "DD-r²SCAN": 3.36, "HISS": 3.51, "r²SCAN": 1.22}, "longest_move_of_an_atom_Å": {"HSE06": 0.27, "DD-r²SCAN": 0.28, "HISS": 0.3, "r²SCAN": 0.08}, "part_of_each_relaxation_energy_from_ions_beyond_the_cell_eV": 0.22, "states": [{"charge": 2, "net_spin_μB": 2, "structure_in_HSE06": "One Zn lies on a 6-fold site of In, with 4 O at 1.97 to 2.10 Å. One Zr lies on a 6-fold site of In, with 6 O at 2.07 to 2.19 Å. Those two atoms are 3.69 Å apart.", "relaxation_is_a_rough_one_from_an_extended_curve_in": "HSE06 and r²SCAN", "relaxation_energy_eV": {"HSE06": 0.7, "DD-r²SCAN": 0.85, "HISS": 1.07, "r²SCAN": 0.32}, "phonon_energy_meV": {"HSE06": 24, "DD-r²SCAN": 26, "HISS": 27, "r²SCAN": 23}, "Huang_Rhys_factor": {"HSE06": 23.0, "DD-r²SCAN": 27.0, "HISS": 34.0, "r²SCAN": 7.5}}, {"charge": 1, "net_spin_μB": 1, "structure_in_HSE06": "One Zn lies on a 6-fold site of In, with 5 O at 2.05 to 2.18 Å. One Zr lies on a 6-fold site of In, with 6 O at 2.06 to 2.19 Å. Those two atoms are 3.69 Å apart.", "relaxation_energy_eV": {"HSE06": 1.16, "DD-r²SCAN": 1.28, "HISS": 1.38, "r²SCAN": 0.38}, "phonon_energy_meV": {"HSE06": 30, "DD-r²SCAN": 31, "HISS": 30, "r²SCAN": 30}, "Huang_Rhys_factor": {"HSE06": 34.0, "DD-r²SCAN": 38.0, "HISS": 41.0, "r²SCAN": 8.4}}], "electron_capture": {"reaction": "Zn_In–Zr_In(+2) + e⁻ → Zn_In–Zr_In(+1)", "centre": "attractive", "energy_released_eV": {"HSE06": 2.42, "DD-r²SCAN": 2.81, "HISS": 2.88, "r²SCAN": 1.89}, "barrier_rests_on_an_extended_curve_in": "HSE06, DD-r²SCAN, HISS and r²SCAN", "Marcus's_barrier_eV": {"HSE06": 0.6, "DD-r²SCAN": 0.71, "HISS": 0.56, "r²SCAN": 1.69}, "emitted_light_eV": {"HSE06": 1.26, "DD-r²SCAN": 1.52, "HISS": 1.5, "r²SCAN": 1.51}, "its_width_at_0_K_eV": {"HSE06": 0.49, "DD-r²SCAN": 0.5, "HISS": 0.5, "r²SCAN": 0.34}, "doubts_on_the_cross_section": "An attractive centre often captures much faster through its hydrogen-like states.", "direct_multiphonon_cross_section_at_300_K_cm²": {"HSE06": 5.1e-20, "DD-r²SCAN": 1.8e-21, "HISS": 2.1e-21}, "its_range_among_the_hybrids_in_decades": 1.5, "in_HSE06": {"coupling_eV_per_u½Å": 0.0044, "coupling_taken_at": "Zn_In–Zr_In(+2)", "Sommerfeld_factor_at_300_K": 14.0, "coefficient_at_300_K_cm³_per_s": 1.3e-12, "cross_section_cm²": {"150 K": 4e-21, "450 K": 3.2e-19}, "its_activation_energy_near_300_K_eV": 0.12}}, "hole_capture": {"reaction": "Zn_In–Zr_In(+1) + h⁺ → Zn_In–Zr_In(+2)", "centre": "repulsive", "energy_released_eV": {"HSE06": 0.18, "DD-r²SCAN": 0.71, "HISS": 0.67, "r²SCAN": -0.22}, "barrier_rests_on_an_extended_curve_in": "DD-r²SCAN and HISS", "barrier_on_the_curves_eV": {"DD-r²SCAN": 0.02, "HISS": 0.07}, "Marcus's_barrier_eV": {"HSE06": 0.15, "DD-r²SCAN": 0.03, "HISS": 0.06, "r²SCAN": 0.24}, "absorbed_light_that_frees_the_carrier_eV": {"HSE06": 1.34, "DD-r²SCAN": 2.0, "HISS": 2.05, "r²SCAN": 0.16}, "doubts_on_the_cross_section": "A point charge overstates the repulsion of so heavy or weakly screened a carrier.", "direct_multiphonon_cross_section_at_300_K_cm²": {"HSE06": 1e-22, "DD-r²SCAN": 1e-20, "HISS": 1.5e-21}, "its_range_among_the_hybrids_in_decades": 2.0, "in_HSE06": {"coupling_eV_per_u½Å": 0.009, "coupling_taken_at": "Zn_In–Zr_In(+2)", "Sommerfeld_factor_at_300_K": 3.1e-06, "coefficient_at_300_K_cm³_per_s": 5.3e-16, "cross_section_cm²": {"150 K": "under 1e-24", "450 K": 2.2e-21}, "its_activation_energy_near_300_K_eV": 0.22}}, "agreement_between_methods": {"the_level_lies": {"in the gap's lower half": "HSE06, DD-r²SCAN and HISS", "outside the gap": "r²SCAN"}, "the_lower_barrier_on_the_curves_is": {"the hole's": "HSE06, DD-r²SCAN, HISS and r²SCAN"}, "the_electron's_capture_is": {"inverted": "HSE06, DD-r²SCAN, HISS and r²SCAN"}, "the_hole's_capture_is": {"not inverted": "HSE06, DD-r²SCAN, HISS and r²SCAN"}, "range_of_λ_among_the_hybrids_as_percent_of_its_mean": 27}, "atoms_in_HSE06": {"orbital_that_takes_the_carrier": "By Löwdin's projections at x = 0.5 and one k-point, which can make like atoms differ, it has 58% on O10 (mostly p), 8% on O12 (mostly p), 6% on O7 (mostly p) and 6% on O5 (mostly p), and 5% on the half of the atoms that is furthest from the defect.", "bonds_and_near_distances_that_change_most_Å_from_+2_to_+1": ["O10–Zn1 2.580 → 2.157", "In1–O10 2.255 → 2.147", "In2–O10 2.269 → 2.167", "In4–O5 2.255 → 2.159", "O1–Zn1 1.965 → 2.055", "O5–Zn1 2.088 → 2.177"], "columns": "atom | place at x = 0, in Å from the defect's middle | move to x = 1, in Å | moments at x = 0 and 1, in μB | Bader charges likewise", "nearest_atoms": ["Zn1 | 0.18 1.33 1.26 | -0.07 0.09 -0.11 | 0.02 0.01 | 1.35 1.37", "Zr1 | -0.18 -1.33 -1.26 | 0.00 -0.02 0.00 | 0.00 0.00 | 2.72 2.71", "O1 | 1.32 0.07 2.27 | -0.03 0.05 -0.03 | 0.03 0.04 | -1.29 -1.29", "O2 | -0.91 0.01 0.20 | 0.02 -0.11 0.01 | 0.02 0.00 | -1.33 -1.33", "O3 | 1.33 -2.24 -0.19 | 0.01 -0.02 -0.01 | 0.00 0.00 | -1.35 -1.35", "O4 | 1.33 -0.42 -2.34 | 0.01 -0.01 0.00 | 0.00 0.00 | -1.34 -1.35", "O5 | -1.24 2.27 2.47 | -0.04 0.01 0.12 | 0.06 0.02 | -1.27 -1.29", "O6 | -0.87 -2.62 -2.76 | -0.01 -0.01 -0.01 | 0.00 0.00 | -1.34 -1.34", "O7 | 1.59 2.28 0.04 | 0.12 0.01 -0.04 | 0.06 0.02 | -1.28 -1.29", "O8 | -1.36 -2.73 -0.09 | 0.00 -0.04 -0.01 | 0.00 0.00 | -1.35 -1.35", "O10 | -1.13 2.85 -0.35 | 0.10 -0.16 0.19 | 0.76 0.00 | -0.83 -1.30", "O11 | 1.49 2.88 2.90 | 0.00 0.02 0.00 | 0.78 0.79 | -0.82 -0.82", "In1 | -2.46 1.14 -0.96 | 0.08 0.07 0.03 | 0.01 0.00 | 1.98 1.98", "In2 | -2.40 3.72 1.31 | 0.07 -0.03 -0.05 | 0.00 0.00 | 1.98 1.98", "In3 | 0.61 3.76 -1.27 | -0.11 -0.06 0.05 | 0.00 0.00 | 1.98 1.97", "In4 | -2.33 1.19 4.12 | -0.01 0.01 0.01 | 0.00 0.00 | 1.97 1.97", "O12 | -1.02 4.65 -2.32 | 0.01 0.04 -0.05 | 0.09 0.00 | -1.27 -1.31"]}, "curves_in_HSE06": {"columns": "x | Q in u½Å | the cell's energy in eV above its own minimum, of Zn_In–Zr_In(+2) | of Zn_In–Zr_In(+1). Brackets mark a point that the curve leaves out, as one charge's electrons are changing their state there or before it, and a dash one that wasn't obtained.", "points": ["-1.75 | -5.50 | 2.603 | –", "-1.30 | -4.08 | 1.405 | –", "-0.87 | -2.74 | 0.613 | –", "-0.47 | -1.49 | 0.173 | (1.282)", "0.00 | 0.00 | 0.000 | 0.938", "0.25 | 0.78 | 0.041 | 0.543", "0.50 | 1.57 | 0.146 | 0.249", "0.75 | 2.35 | 0.279 | 0.065", "1.00 | 3.14 | (0.408) | 0.000", "1.37 | 4.30 | (0.654) | 0.164", "1.70 | 5.33 | – | 0.642", "1.99 | 6.25 | – | 1.458", "2.26 | 7.09 | – | 2.677"]}, "host_crystal": {"primitive_cell_Å": ["5.0785 5.0785 5.0785", "5.0785 -5.0785 -5.0785", "-5.0785 5.0785 -5.0785"], "supercell_matrix": [[-1, 1, 0], [-1, -1, -2], [-1, -2, -1]], "nearest_image_Å": 14.4, "means_over_directions_in_r²SCAN": {"optical_permittivity": 4.31, "static_permittivity": 10.5, "mean_longitudinal_optical_phonon_meV": 70}, "masses_of_one_band_and_valley_in_HSE06": {"electron": {"density_of_states": 0.22, "harmonic_mean": 0.22}, "hole": {"density_of_states": 5.0, "harmonic_mean": 4.4}}}, "notes_on_the_results": {"notes_with_values_in_HSE06_unless_they_name_another_method": ["In the search for starts this pair at +2 lay above its separated parts at every Fermi level, so there it isn't bound, and would last only while they can't move.", "In DD-r²SCAN and HISS the carrier changes its orbital on the defect between the minima. The curves keep to one orbital, so barriers beyond that change are less sure.", "In r²SCAN an atom ended over 0.25 Å from its start, so the values are for another structure than HSE06's.", "In r²SCAN the level lies outside the gap, so one of the two charges would give up its carrier to a band.", "With no defect, this host traps two holes in HSE06 as an O–O bond, and this level is little deeper than that, if at all. "]}, "run_times": ["HSE06 relaxation and search for lower electronic states in our DFT code, 3 runs (160 atoms): 32 to 36 s each on one H100.", "HSE06 in our DFT code: both charges' relaxations, the points of both curves, and the searches for lower electronic states (160 atoms): 262 s on one H100.", "HSE06 relaxation of the perfect supercell, and band edges in the primitive cell, in our DFT code (160 atoms): 18 s on one H200.", "HSE06 electron–phonon couplings with the band edges in our DFT code (160 atoms): 302 s on one H100.", "DD-r²SCAN in our DFT code: both charges' relaxations, the points of both curves, and the searches for lower electronic states (160 atoms): 450 s on one H100.", "DD-r²SCAN relaxation of the perfect supercell, and band edges in the primitive cell, in our DFT code (160 atoms): 17 s on one H100.", "HISS in our DFT code: both charges' relaxations, the points of both curves, and the searches for lower electronic states (160 atoms): 364 s on one H100.", "HISS relaxation of the perfect supercell, and band edges in the primitive cell, in our DFT code (160 atoms): 38 s on one H200.", "r²SCAN in our DFT code: both charges' relaxations, the points of both curves, and the searches for lower electronic states (160 atoms): 1,427 s on 32 vCPUs (Intel Xeon 6975P-C).", "r²SCAN relaxation of the perfect supercell, and band edges in the primitive cell, in our DFT code (160 atoms): 28 s on 32 vCPUs (AMD EPYC)."]}